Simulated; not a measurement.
{"formula": "HfSnO4", "space_group": "I4_1/a", "property": "Mössbauer parameters", "of": {"nucleus": "119Sn"}, "method": {"name": "r²SCAN", "program": "dft", "known_error": "In our tests its isomer shifts missed 27 measured ones by 0.12 mm/s on average, and its splittings were typically a quarter off, and too large for tin(II)."}, "notes": ["The parameters are for atoms at rest. Velocities are for the γ ray of 23.87 keV. The splitting has the sign of eQVzz, for the excited level's tabulated quadrupole moment Q of −132 mb (Stone, IAEA, INDC(NDS)-0833, 2021).", "The isomer shift is against CaSnO₃ or SnO₂, from the density at the nucleus by a straight line that is fitted to the measured shifts of 27 sites. How well it ranks similar crystals hasn't been tested.", "Spin–orbit coupling is left out, which can move the gradients at and beside Hf and Sn. In our tests it moved some heavy elements' by next to nothing, and Bi's in Bi₂Se₃ by over half.", "The remaining notes are on the crystal's structure and ground state.", "The gap in r²SCAN is typically 20 to 30% too narrow, by our tests."], "values": {"sites": {"Sn": {"isomer_shift_mm_per_s": 0.33, "quadrupole_splitting_mm_per_s": -0.98, "Vzz_1e21_V_per_m2": 11.8, "asymmetry": 0, "Vzz_axis": "along c"}}}, "structure": {"origin_choice": 2, "cell": {"a": 5.071, "c": 10.563}, "sites": [["Hf", "4a", 0, 0.25, 0.125], ["Sn", "4b", 0, 0.25, 0.625], ["O", "16f", 0.2072, 0.02, 0.2832]], "relaxed_in": "r²SCAN", "starting_structure": "a calculated one from the Open Quantum Materials Database"}, "ground_state": {"method": "r²SCAN", "program": "dft", "energy_above_hull_meV_per_atom": 88, "magnetic_order": "none"}, "notes_on_the_results": {"notes": ["By Löwdin's projections, Sn's valence shell holds 0.83 s and 1.45 p electrons, of which the p orbital along the axis of Vzz holds 0.46 electrons, and the two across it 0.49 each on average. These counts move charge from anions to cations, so they compare only between sites with like neighbours, and to about 0.03 electron. In our tests an imbalance of under 0.2 electron followed the gradient poorly. In a few test crystals an s electron was worth about +3.6 mm/s of shift, and a p electron −0.4.", "The remaining notes are on the crystal's structure and ground state.", "Another structure of this formula, one from Alexandria in space group I4_1md, lies 38 meV per atom below the crystal."]}, "run_times": {"this_property": ["r²SCAN single point with electric field gradients (12 atoms, 288 k-points): 12 s on 4 vCPUs (AMD EPYC).", "r²SCAN single point (12 atoms, 288 k-points): 14 s on 4 vCPUs (AMD EPYC).", "Together these used 1.7 vCPU-minutes."]}}